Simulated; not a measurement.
{"property": "core-level binding energies and their shifts (XPS)", "surface": "Ge(111), with one H on each top Ge atom", "species": "The face's own top atoms, with nothing added.", "structure_from": "r²SCAN+rVV10 in our DFT code relaxed it.", "series": ["Core levels of the H-ended close-packed faces of group IV, changing the crystal", "Core levels of H-ended Ge, changing the face", "Core levels of Ge(111), changing how the surface is ended"], "slab": "The slab was cut from the bulk crystal, with 3 bilayers and an H-capped back. The lowest bilayer and its H are held. Here its cell has 54 Ge and 18 H in all, on 1.25 nm².", "definition": "A binding energy is the energy that takes one electron out of that atom's core shell, with the other electrons relaxed and the nuclei held, as in the main line of an X-ray photoelectron spectrum (XPS). It counts from the clean face's vacuum level, with the substrate's own lines held where they are on the clean face, as spectra are aligned in practice. A measured spectrum counts from the sample's Fermi level, and so lies several eV lower, so it's the distances between the lines here, the substrate's included, that compare with one. A shift is this line less the other, so that a positive one is a higher binding energy. Its initial-state part is the change in the depth of the shell's Kohn–Sham level without a hole, and its final-state part is the rest, which is negative where the hole is better screened. Satellites, multiplets and vibrations are left out.", "method": "Plane-wave PAW DFT in VASP 6.6.1, in r²SCAN, HSE06 and PBEsol, all on that one structure, with a cutoff of 450 eV, real-space projectors, Gaussian smearing of 0.05 eV, a shifted 2×2 mesh, and the Coulomb kernel cut off across the vacuum. The PAW files are Ge_d and H. Each energy is the difference of two self-consistent total energies, with and without the hole (ΔSCF). The hole is spherical and has no spin, and the rest of the core is frozen. The runs have no spin. The electron leaves the slab. Our own classical correction turns the thin slab, with a hole in every cell, into a thick solid with one hole. It treats the hole as a charge in a layered dielectric (after Komsa and Pasquarello, Phys. Rev. Lett. 110, 095505, 2013), whose permittivity is the slab's own answer to a field in r²SCAN. With a hole the bands' fillings are held, with few or no empty bands, so VASP's warnings of too few bands and of their order are expected. The energy is minimised until a step gains under 3 meV, or for at most 16 steps (twice, if those still gain over 30), in PBEsol from the ground state's orbitals, and then in each other functional from the last one's. That aims at the state which grows out of the ground state, though where the hole pulls an empty level down, electrons can drift into it. Ge's 3d shell is in the valence, so a hole in its 3p shell stands in for one in 3d. HSE06 took one point of that mesh, plus r²SCAN's change from there to the whole mesh. Charges are Bader's, from critic2, and count the hole's own. They're only a rough guide to a shift, since a hole makes its atom's basin swell, and the border between two atoms of one element moves easily. A bond here is a distance within about 0.4 Å of the sum of two covalent radii.", "scale": "The calculation gives only differences, so each functional is made to match one measured line of each element, which no shift depends on: Ge 3d5/2 at 36.85 eV in GeH4 gas (our estimate from the unresolved doublet's 36.9 eV in Perry and Jolly, 1973, on a later calibration).", "known_errors": "Our lab check was on bare and ended faces of Si, Ge, diamond and SiC, small organic molecules on Si and Ge, and bare III–V faces. r²SCAN missed 31 measured shifts between two lines of one element in one sample by 0.12 eV on average, or 25% of their mean size (HSE06 by 0.12 eV and PBEsol by 0.14 eV), and by 0.6 at most, and had the right sign in 24 of the 25 of 0.2 eV or more. It missed 6 distances between lines of unlike elements by 0.17 eV on average, or 0.06% (HSE06 by 0.16 eV and PBEsol by 0.24 eV), and by 0.3 at most. In a change of those from one species or surface to another it missed by 0.23 eV, or 25% of the changes' mean size. That met our own marks. On the molecules by which we chose the PAW files, r²SCAN's shifts differed on average from those of all-electron PySCF, whose whole core relaxes, by 0.04 eV for Ge (1%; 5 molecules; 0.10 eV in the final-state part alone). In tests on a few insulators and semiconductors, a line moved by 0.03 eV on average and 0.16 at most with the holes twice as far apart, at the same coverage (21 holes, in PBEsol); by 0.03 eV on average and 0.10 at most with a thicker slab (9 holes, in PBEsol); by 0.01 eV on average and 0.08 at most with a finer k-mesh (15 holes, in PBEsol); by 0.03 eV on average and 0.13 at most with a cutoff of 600 eV and exact projectors (9 holes, in r²SCAN). A line also depends on its structure: bonds 0.02 Å shorter moved one molecule's Hf 4f by 0.22 eV.", "substrate": {"about": "Its own lines are of a hole on one atom near the clean slab's middle, which is only 4 Å under its outermost atoms, moved by their initial-state shifts to the mean of that element's atoms there.", "binding_energy_eV": {"Ge 3d5/2": {"r²SCAN": 33.76, "HSE06": 33.82, "PBEsol": 33.82}}, "electronic_permittivity_in_the_slab's_middle_in_r²SCAN": 12.7}, "lines": [{"line": "Ge 3d5/2", "atom": "Ge1", "which_is": "Ge bonded to H and 3 Ge", "atoms_like_it_with_itself": 9, "bond_lengths_ang": {"H": [1.54], "Ge": [2.44, 2.44, 2.44]}, "height_over_the_clean_face's_outermost_heavy_atom_ang": 0.0, "binding_energy_eV": {"r²SCAN": 33.93, "HSE06": 33.97, "PBEsol": 33.96}, "shifts": [{"from": "the substrate's own line", "eV": {"r²SCAN": 0.17, "HSE06": 0.16, "PBEsol": 0.14}, "initial-state_part_in_r²SCAN_eV": -0.03, "final-state_part_in_r²SCAN_eV": 0.2}], "in_r²SCAN": {"bader_charge_without_and_with_the_hole_e": [0.29, 0.0], "correction_for_the_hole's_images_already_included_eV": 2.15}}, {"line": "Ge 3d5/2", "atom": "Ge2", "which_is": "Ge bonded to 4 Ge", "atoms_like_it_with_itself": 9, "bond_lengths_ang": {"Ge": [2.44, 2.44, 2.44, 2.44]}, "height_over_the_clean_face's_outermost_heavy_atom_ang": -0.8, "binding_energy_eV": {"r²SCAN": 33.84, "HSE06": 33.89, "PBEsol": 33.89}, "shifts": [{"from": "the substrate's own line", "eV": {"r²SCAN": 0.07, "HSE06": 0.07, "PBEsol": 0.08}, "initial-state_part_in_r²SCAN_eV": -0.02, "final-state_part_in_r²SCAN_eV": 0.09}], "in_r²SCAN": {"bader_charge_without_and_with_the_hole_e": [0.0, -0.36], "correction_for_the_hole's_images_already_included_eV": 2.13}}], "agreement_of_the_functionals": {"shifts_whose_sign_they_agree_on": 1, "shifts_whose_sign_they_disagree_on": 0, "other_shifts_within_0.1_eV_of_zero_in_one_or_more": 1, "their_mean_span": "0.02 eV, or 14% of the shifts' mean size"}, "structure": {"about": "In Å, with z along the outward normal. The atoms with lines are numbered, and the slab's nearest atoms follow.", "cell_ang": [[12.0, 0.0, 0.0], [-6.0, 10.392, 0.0], [0.0, 0.0, 21.0]], "atoms": ["Ge1 0.00 0.00 0.00", "Ge2 -2.00 1.15 -0.79", "H 0.00 0.00 1.54", "Ge -2.00 1.16 -3.22", "Ge 0.00 -2.31 -0.78", "Ge 2.00 1.16 -0.78", "Ge -4.00 0.00 0.00", "Ge -2.00 3.46 0.00", "H -3.99 0.00 1.54", "H -2.00 3.46 1.54"]}, "run_times": ["the ground state of a slab in VASP, in PBEsol and then r²SCAN, with its answer to a field (72 atoms): 1,082 s on 16 vCPUs (AMD EPYC).", "the ground state of a slab in VASP, in PBEsol and then r²SCAN and then HSE06 (72 atoms): 3,748 s on 16 vCPUs (AMD EPYC).", "a core hole of a slab in VASP, in PBEsol and then r²SCAN, 3 runs (72 atoms): 469 to 719 s each on 16 vCPUs (AMD EPYC, Intel Xeon).", "a core hole of a slab in VASP, in PBEsol and then r²SCAN and then HSE06, 3 runs (72 atoms): 1,801 to 2,381 s each on 16 vCPUs (AMD EPYC)."]}